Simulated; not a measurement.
{"formula": "Ag5Te4", "space_group": "I4/m", "property": "optical response and colour of a metal", "method": {"name": "r²SCAN", "program": "dft", "known_error": "In our tests on 21 metals, its reflectance near 633 nm missed the measured one by 4 percentage points in the median, but by 19 to 28 in copper, TiN and AuAl₂, and in an earlier test by 38 in VN."}, "notes": ["The spectrum is that of independent particles, without local fields or spin–orbit coupling. The free electrons' damping isn't calculated, but taken as 0.1 eV. The transitions between bands are smeared by 0.1 eV, and their lifetimes, which would smooth peaks and dips, are left out.", "A reflectance is a flat surface's at normal incidence, and the colour is that of its mirror reflection in daylight. They and ε are means over polarisations. The film is free-standing and has that mean ε, and the sunlight is AM1.5G. The sphere is far smaller than the wavelength, and a value for a range is a mean over photon energy. The dip is the lowest clear local minimum from 390 to 750 nm, and its place is only rough.", "r²SCAN puts the filled d bands of Ag too high, so any transitions from them begin too low, in a true metal by some tenths of an eV.", "The lowest plasmon is taken as the first energy at which ε₁ rises through zero with an ε₂ under 2, or under 5 if that zero is sharp. The strongest peak of energy loss can lie far higher."], "values": {"unscreened_plasma_energy_of_free_electrons_eV": 3.58, "least_unscreened_plasma_energy_over_polarisations_eV": 3.41, "polarisation_of_plasmon_and_onset": "along c", "lowest_plasmon_eV": 1.65, "interband_onset_eV": null, "width_of_clear_window_above_plasmon_eV": 0.0, "reflectance_percent": {"450 nm": 35, "550 nm": 40, "633 nm": 34, "650 nm": 33}, "permittivity_at_633_nm": {"ε1": 3.8, "ε2": 8.5}, "dip_in_reflectance": {"wavelength_nm": 720, "reflectance_percent": 28}, "interband_ε2": {"0.5 eV": 64, "0.75 eV": 38, "1 eV": 20, "1.25 eV": 9.1, "1.5 eV": 6.1, "2 eV": 8.5, "3 eV": 8.5, "5 eV": 6.7}, "colour_CIELAB": {"L*": 68, "a*": -6, "b*": 4, "C*": 7}, "sunlight_absorbed_by_an_opaque_piece_percent": 50, "daylight_through_a_10_nm_film_percent": 40, "width_of_hyperbolic_range_eV": 0.0, "absorption_of_a_small_sphere_in_water_um2_per_um3": {"400 to 700 nm": 18, "700 to 1350 nm": 13}, "mean_interband_ε2_from_800_to_2500_nm": 24}, "structure": {"cell": {"a": 10.123, "c": 4.33}, "sites": [["Ag", "2a", 0, 0, 0], ["Ag", "8h", 0.3255, 0.3798, 0], ["Te", "8h", 0.0571, 0.2786, 0]], "relaxed_in": "r²SCAN", "starting_structure": "a calculated one from the Alexandria database"}, "ground_state": {"method": "r²SCAN", "program": "dft", "energy_above_hull_meV_per_atom": 77, "magnetic_order": "none"}, "notes_on_the_results": {"notes": ["The free electrons' plasma energy is 3.58 eV (3.4 across c and 3.9 along c). The plasmon is given for light polarised along c, where the crystal conducts best. With the transitions between bands, the lowest plasmon lies at 1.65 eV, where that polarisation's ε₁ rises through zero and ε₂, with the free electrons' part, is 2.5. With such a loss a zero counts only if its width is under a fifth of its energy, and this one's width is 0.21 eV, which depends on the assumed damping. By axis, the lowest plasmons are: none under 8 eV (a zero at 1.61 eV is too damped) across c and 1.65 eV along c.", "Up to 8 eV, the mean ε₂ of the transitions between bands has a local peak of 11 at 2.3 eV. For light polarised along c, the ε₂ of the transitions between bands is already over 1 at 0.3 eV, the lowest energy that is looked at, so no onset is given. It is over 1 at the plasmon, so no clear window, in which it would stay under 1, opens there.", "At 633 nm, by axis, ε is 2.6 + 11i across c and 6.1 + 4.0i along c. Depending on the polarisation, it reflects 40% across c and 23% along c, a contrast of 16 points by the unrounded values.", "Between 0.5 and 5 eV, a small sphere of it in water absorbs with its most prominent peak at 1.52 eV, where its cross-section for each volume is 33 μm² per μm³ and ε is −3.5 + 2.6i for the polarisation that absorbs most. By 5 eV that cross-section has risen further, to 62. The sphere's plasmon needs ε₁ near −3.5 and a small ε₂.", "From 4.83 eV to 5.21 eV, ε₁ is negative for one polarisation and positive for another, and that is the widest of several such stretches. But to count as hyperbolic it has to be larger in size than ε₂ in both, and no such range is 0.05 eV wide. Within that stretch it comes nearest at 5.09 eV, where ε is 0.40 + 6.3i across c and −0.43 + 6.6i along c."]}, "run_times": {"this_property": ["r²SCAN single point with independent-particle optics (9 atoms, 320 k-points, 80-point k-mesh for the optics, 143 bands, k·p interpolation between the k-points): 2.6 min on 4 vCPUs (Intel Xeon)."]}}